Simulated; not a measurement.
{"film": "NiAl", "face": "NiAl(110)", "precursor": "Ni(iPr-amd)2", "co_reactants": ["AlI3", "H2"], "abbreviations": {"HiPr-amd": "N,N'-diisopropylacetamidine, C8H18N2", "iPr-amd": "N,N'-diisopropylacetamidinate, C8H17N2"}, "about": "A calculated cycle of thermal atomic layer deposition (ALD), in growth on one face of the film itself, so it says nothing of nucleation on another material. Its values are calculated, and use a measurement only where they say so. The precursor and the process may never have been tried, and volatility wasn't calculated. * marks an adsorbed species, (g) a gas and (s) a solid. Formulas show which atoms are joined, and no multiple bonds.", "caveat": "In rev-vdW-DF2's tests of this slab with Cl, CO and an adatom, a finer k-mesh than the energies' moved an energy of adsorption by up to 0.02 eV (1.2%), a wider cell (where the site was the same) by 0.01 eV (1.1%), and more held layers by 0.04 eV (2.9%), where the percentages are of those energies' mean size.", "series": ["Thermal ALD on NiAl(110) with AlI3 and then H2, in which the metal's precursor changes", "Thermal ALD on NiAl(110) from Ni(iPr-amd)2, in which the co-reactant changes", "Thermal ALD from Ni(iPr-amd)2 and AlI3 and then H2, in which the film or its face changes"], "conditions": "Ni(iPr-amd)2 at 10 Pa for 2 s, then AlI3 at 100 Pa for 10 s, then H2 at 100 Pa for 10 s, each followed by 5 s in vacuum. Single AlI3 units are in equilibrium with larger molecules, which are taken to land as such units with no barrier.", "method": {"slab": "The slab was cut from the crystal at rev-vdW-DF2's lattice (a = 2.881 Å), and is 6.2 Å thick, with its lowest 50% of atoms held and Al and Ni outermost. In rev-vdW-DF2 it had the lowest surface energy of 8 endings of 5 low-index faces that aren't polar, each in its smallest cell, at chemical potentials midway between those of the film's equilibria with its two neighbouring solids.", "dft": "Plane-wave PAW DFT in our DFT code. Each adsorbed fragment and each step was calculated alone on a slab about 11 to 14 Å wide. Learned potentials proposed poses and paths, and rev-vdW-DF2 gave the structures and the adsorbates' harmonic vibrations. r²SCAN+rVV10, optB88-vdW and RPBE are single points on those. optB88-vdW is close kin to rev-vdW-DF2, so their agreement shows little. RPBE has no dispersion, and can leave a molecule unbound on those structures, which acts as a false barrier to its landing, so its kinetics means little for bulky precursors.", "network": "The steps were listed by rule: the loss of each ligand, the scissions of small fragments, chosen transfers of H and of ligands, and the ways to volatile products. A step outside that list may be faster. A metal complex or silane that any of our cycles doses is taken only in the pose in which it lands, even where a step makes it on the face. Some have a form that is lower by 0.2 to about 2 eV, so such a step can be far too slow. A larger ligand breaks down only by the one or two routes that a rough search with the learned potential PET-MAD found easiest, and takes H in one order. That choice matters: for one Ru precursor, adding other cycles' carbon fragments cut the growth 7 to 600 times, and the precursor's own deposition thousands of times. The co-reactant by itself runs on all this cycle's steps, which depend on the precursor's ligands, so its own deposit, and whether growth counts as self-limited, can differ greatly between cycles on one face.", "rates": "Harmonic transition-state theory, on the adsorbates' own modes less a saddle's lowest, with those under 50 cm⁻¹ raised to that, and ideal gases with their full entropy. There's no tunnelling, and equivalent paths count once. Diffusion and a molecule's landing in its adsorbed state are assumed to have no barrier. An atom joins or leaves a solid, with no barrier, as a bare adatom. On a flat face a lone one usually lies well above the solid, so the last ligand may leave more easily at a real step or island. A metal atom can also do so with one of the face's O, as at a kink, and in a further run with one halogen. Either can give etching, which may or may not be real. Where DFT's layers of a compound film's own elements, or of Al or Zn, gather into islands, atoms also pass straight between those and the solids, which can speed etching as well as growth, though a step's values are a lone adatom's. Other atoms first have to leave theirs.", "simulation": "Our own mean-field rate equations, with 15 sites a nm² and nothing fitted to measurements, ran from the clean face for up to 100 cycles. Residues can go on building up for thousands, so even a growth that isn't marked as still changing may later fall, or stop. By-products never return, one with a metal, Si or B but no C or H leaves no faster than its vapour pressure in that functional allows (where it isn't also a reactant, and the calculated solids and 100 Pa of O2 can make it up; RPBE's is often many powers of ten above the others', and can give false etching), and the face keeps its structure. In a cycle, residues stay on top and block the face, and a solid that their chemical potentials favour is only noted. The precursor was also run by itself, on the steps that all its cycles on this face share, and once more with its metal's carbides, nitrides, oxides and phosphides free to grow and one atomic layer of the film within reach. Any carbon of its own can also become graphite, with no barrier, in a third such run, and in no other. In those three its own O, and its N except on a nitride, are crowded as its other fragments are. No other solid has a surface of its own, so the model can miss the growth of an oxide that ends a real window. The cycles ended sooner only where they repeated exactly, or were very slow to integrate. Any others are marked as still changing if their deposit varied by over 5% plus 0.005 atoms a nm² in the last 30, unless they swing. A swing's mean can depend on the time steps. The metal and each calculated compound of the film's two elements can grow, with no barrier to nucleation or to mixing, though a bare metal atom reaches a compound only through its pure solid, and one atomic layer of the earlier film can react in each cycle, or in the whole of a reactant's run by itself. Many windows rest on that depth. Bare foreign adatoms that are under 1e-20 a site name no solid, unless the face also holds islands of them, or bare carbon chains.", "crowding": "A fragment's binding weakens as in DFT's layers of it, or of one with the same two or more atoms other than H, and steeply beyond the densest, which a small cell can make too sharp for a large ligand. Any other, and NH3, is raised by the layer's spreading pressure times its van der Waals footprint, and if it's volatile by at most its binding. Any attraction in DFT's layers is left out, unless single atoms gather into islands. A gas with a calculated vapour pressure counts as volatile above 1e-4 Pa, a sharp switch that can itself start or stop the growth. Only this cycle's own layers lend their curves, so another cycle on this face may crowd the same fragment differently. A molecule that may lie on top of the layer takes almost no room, so one that evaporates slowly can pile up past a layer. A metal complex's saddle is raised as its reactants are, and any other by the mean of its two sides. There are no hydrogen bonds between unlike species, so NH3 and H2O are hindered too much. In 5678 of our rev-vdW-DF2 calculations of a fragment or a saddle in a layer of another, made after this rule was chosen, the mean rise was 0.52 eV, and 0.80 eV by this rule, whose mean error was 0.50 eV (77% of the rises' mean size). 40% of those layers were of O, CO, Cl or F, and 75% on pure metals. A full layer can jam, since a step's products need their whole size in it, which can give a false lack of growth. Growth can be very sensitive to those sizes: making one residue 7% smaller cut one cycle's a hundredfold, and giving fragments that differ only in H their own sizes, in place of one, moved some onsets by over 200 K, in several functionals alike. The model also assumes that H crowds only H, that bare metal atoms crowd only each other, that a co-reactant's own O, N, halogen, Si, B, Al or Zn species crowd only each other (but for O beside a halide or oxide precursor), and that all the rest crowd each other. In DFT's layers those groups do crowd each other. The assumption stands in for a real layer's defects and for reactions on top of it, so the groups' amounts can add up to more than a real face holds. One further run has a single group. Where a layer was calculated in two cells, and its lone fragment binds more strongly in the wider one than in the narrower, that gain is left out, as is any smaller repulsion."}, "checks_against_measurements": ["This model missed our pass mark against published processes (70% of each outcome right, and temperatures within 50 K, better than guessing their median and 75% in order). So did an earlier version, whose cases guided its changes. It ran at its own doses, on flat faces, and is fitted to no case, but wasn't built blind to any. Growth counted, self-limited or not, at any temperature that the paper tried, unless one foreign solid stayed favoured. The figures are rev-vdW-DF2's. Its new cases are too few for a pass. Of 6 processes that grew the metal, it grew it in 3, but all of those are just old cases with one more dose. In 6 that grew an oxide or a nitride, it grew no metal, but nothing else either. For 7 precursors, its temperatures of decomposition were a mean 219 K from the published ones (42% of the absolute temperature; +162 K with its sign), or 120 K (23%; +40 K) if their carbon can become graphite, against 85 K for guessing their median. Many of the published ones are only upper bounds, and one is disputed. On the old cases, which are no test of the changes, it grew the metal in 19 of the 24 that did (RPBE in 4, and rev-vdW-DF2 in 2 if every adsorbate crowds every other), and wrongly in 3 of the 11 that didn't. It was off by 78 K (16%; +58 K) in 18 lowest reported temperatures of growth, against 47 K for guessing, and by 267 K (50%; +255 K) in 8 of decomposition, or 126 K (24%; +37 K) with graphite, against 86 K. Temperatures outside 50 to 650 °C count as those ends, and without graphite 9 of the 15 precursors didn't decompose below 650 °C. Most of the processes that grew the metal burn the ligands of Ru, Rh or Ir, and none confirms the model's growth from a chloride, or of a silicide or an aluminide.", "Against the tabulated enthalpies of 26 whole reactions of 12 precursors (halides, carbonyls and RuO₄), for each molecule of precursor, the mean absolute error was 1.57 eV (47% of the mean size) in rev-vdW-DF2, 1.59 (47%) in r²SCAN+rVV10, 1.94 (57%) in optB88-vdW and 1.76 (52%) in RPBE. Every one was too far uphill in every method, so the methods' spread doesn't show this error. VASP repeated three of them in all but RPBE, and was a further 0.05 to 0.36 eV uphill (2% to 13% of the error). In rev-vdW-DF2, 93 differences between them of over 0.3 eV (5.1 on average) were 15% off, and 95% had the right sign. So rev-vdW-DF2 missed our pass mark (0.5 eV and 15%). For 3 that burn two precursors' ligands, the mean absolute error was 5.53 eV (8.9% of the mean size) in rev-vdW-DF2, 4.46 (7.1%) in r²SCAN+rVV10, 5.67 (9.1%) in optB88-vdW and 4.88 (7.8%) in RPBE. So rev-vdW-DF2 missed our pass mark (the same).", "Against 15 barriers of small molecules on Ru, Rh, Ir and NiAl, derived from measurements (three are those of functionals that match molecular beams, one of them RPBE), the mean absolute error was 0.41 eV (46% of the mean size) in rev-vdW-DF2, 0.50 (55%) in r²SCAN+rVV10, 0.35 (39%) in optB88-vdW and 0.16 (18%) in RPBE. On average rev-vdW-DF2 put the 7 from the gas 0.56 eV (77%) too low, the 5 splittings on the surface 0.29 eV (31%) too low and the 3 recombinations 0.28 eV (22%) too high. In rev-vdW-DF2, 29 differences between them of over 0.2 eV (0.87 on average) were 58% off, and 86% had the right sign. So rev-vdW-DF2 missed our pass mark (0.2 eV and 25%, with differences under 50% off and 85% right in sign). RPBE met it. Trends between faces are barely tested. No measured case had a halogen, a precursor or a large ligand, or was on Mo or a silicide.", "Against 9 binding energies of H, O and small molecules on Ru, Rh and Ir, derived from measurements, the mean absolute error was 0.33 eV (29% of the mean size) in rev-vdW-DF2, 0.49 (43%) in r²SCAN+rVV10, 0.33 (29%) in optB88-vdW and 0.29 (25%) in RPBE. In rev-vdW-DF2, all of them were too strong. RPBE's error is mostly that of NH₃ and two alkanes, which it binds too weakly or not at all. In rev-vdW-DF2, 7 differences between them of over 0.2 eV (0.61 on average) were 25% off, and 100% had the right sign. So rev-vdW-DF2 missed our pass mark (0.2 eV and 25%, with differences under 50% off and 85% right in sign). Trends between faces are barely tested. No measured case had a halogen, a precursor or a large ligand, or was on Mo or a compound."], "this_network": {"fragments": 94, "steps": {"with a saddle": 129, "with no saddle on their lowest proposed path": 2, "with an estimated top": 2, "dropped, since a fragment of theirs falls apart by itself": 1}, "layers": 15}, "how_steps_are_given": "Each functional's list is the reaction energy and the barrier (electronic, in eV), and log10 of the rate constant per second at 200, 300 and 400 °C. All are for the bare face, and count from reactants that lie apart, so crowding changes them. A rate is the constant times each reactant's coverage, and a landing's is for one site at its dose's pressure. The bonds and the prefactor are rev-vdW-DF2's, and the prefactor goes with the electronic barrier at 300 °C. The lists of fastest steps rank only scissions, chosen transfers and desorption, and not additions or most other reverse steps, which may be faster.", "cycle": {"simulation": "rev-vdW-DF2's at 400 °C", "outcome": "self-limited growth; a dose converts or removes nearly all of the main solid within reach, so the amounts may depend on that assumed depth", "its last cycle's balance for each Ni atom, to two figures, without traces but with side reactions, which an endless supply of gas can make huge": "Ni(iPr-amd)2(g) + 1.1 AlI3(g) → 0.032 Ni5Al3(s) + 0.84 NiAl(s) + 0.16 Al(iPr-amd)I2(g) + 0.44 HiPr-amd(g) + 0.18 CH3CH(CH3)NC(CH3)NC(CH3)CH3(g) + 1.2 CH3CHCH2(g) + 0.53 CH3CCH(g) + 1.2 CH3CN(g) + 0.52 C2H2(g) + HCN(g) + 2 H2(g) + 1.1 I2(g) + 0.2 NH3(g) + 0.7 HI(g) + 0.055 I(g)", "route": "One closed route along that cycle's net flows, for one unit of NiAl. Others run beside it, so its net reaction needn't be the balance. On balance this route takes up no H2.", "net": {"reaction": "Ni(iPr-amd)2(g) + AlI3(g) → NiAl(s) + HiPr-amd(g) + CH3CHCH2(g) + 2/3 CH3CCH(g) + CH3CN(g) + HCN(g) + 5/3 H2(g) + 3/2 I2(g)", "electronic energy, and free energy at 200, 300 and 400 °C with each gas at 1 bar, in eV": {"rev-vdW-DF2": [5.8, 0.73, -0.18, -1.08], "r²SCAN+rVV10": [6.53, 1.47, 0.56, -0.35], "optB88-vdW": [5.91, 0.84, -0.07, -0.97], "RPBE": [4.27, -0.8, -1.71, -2.61]}, "agreement": "The functionals disagree on the sign at 300 °C, where they differ by up to 2.27 eV, or 360% of its mean size.", "by_other_methods": {"about": "Enthalpy at 298 K, partly from measurement. The gases and the solid's free atoms are in each method, in Gaussians, with rev-vdW-DF2's vibrations. The atoms condense by their elements' measured enthalpies of sublimation (CRC Handbook, 2000), and a compound forms from its elements in rev-vdW-DF2. It has no spin–orbit coupling, whose lowering of a heavy atom would put deposition further downhill. No rate or simulation uses it. Against the tabulated enthalpies of 12 reductions of gaseous halides and oxides by H₂, the mean absolute error was 0.46 eV (20% of the mean size) in ωB97M-V, 0.55 (23%) in ωB97M(2) and 0.35 (15%) in CCSD(T). So ωB97M-V missed our pass mark (0.5 eV and 15%). On the 26 reactions by which the slabs' methods were checked, the mean absolute error was 0.72 eV (21% of the mean size) in ωB97M-V, 0.85 (25%) in ωB97M(2) and 0.32 (9.4%) in CCSD(T). On the 3 that burn ligands, the mean absolute error was 1.68 eV (2.7% of the mean size) in ωB97M-V, 1.68 (2.7%) in ωB97M(2) and 0.32 (2.1%) in CCSD(T) (on the 1 that gave a value). No scored case had Rh or Ir. The double hybrid ωB97M(2) can break down on Ni and Co complexes: it gives 4.0 eV for Ni(CO)4 → Ni + 4 CO, over twice CCSD(T)'s 1.9. No scored case had Co.", "enthalpy_at_25_°C_eV": {"ωB97M-V": 5.26, "ωB97M(2)": 5.54}}}, "doses": [{"dose": "Ni(iPr-amd)2", "sum": "3/2 NiAl(s) + Ni(iPr-amd)2(g) → 1/2 Ni5Al3(s) + HiPr-amd(g) + CH3CHCH2(g) + 2/3 CH3CCH(g) + CH3CN(g) + 1/3 HCN(g) + 2 H2(g) + 1/3 C2* + 2/3 N*", "steps": [{"step": "Ni(iPr-amd)2(g) → Ni(iPr-amd)2*", "rev-vdW-DF2": [-2.07, 0.0, 3.6, 3.6, 3.6], "r²SCAN+rVV10": [-2.23, 0.0, 3.6, 3.6, 3.6], "optB88-vdW": [-2.36, 0.0, 3.6, 3.6, 3.6], "RPBE": [1.0, 1.0, -15.9, -13.9, -12.5]}, {"step": "Ni(iPr-amd)2* → Ni(iPr-amd)* + iPr-amd*", "rev-vdW-DF2": [-1.42, 0.21, 10.8, 11.2, 11.4], "r²SCAN+rVV10": [-1.31, 0.03, 12.6, 12.7, 12.7], "optB88-vdW": [-1.35, 0.19, 11.0, 11.3, 11.6], "RPBE": [-1.85, 0.27, 10.1, 10.6, 10.9], "bonds_at_the_saddle": "Ni–N 2.82 Å", "log10_prefactor": 13.0}, {"step": "Ni(iPr-amd)* → Ni(CH3CH(CH2)NC(CH3)NCH(CH3)CH3)* + H*", "rev-vdW-DF2": [0.47, 0.75, 6.1, 7.3, 8.1], "r²SCAN+rVV10": [0.25, 0.74, 6.3, 7.4, 8.2], "optB88-vdW": [0.59, 0.84, 5.1, 6.5, 7.4], "RPBE": [0.84, 0.85, 4.8, 6.1, 7.1], "bonds_at_the_saddle": "C–H 1.58 Å", "log10_prefactor": 13.9}, {"step": "Ni(CH3CH(CH2)NC(CH3)NCH(CH3)CH3)* → Ni* + CH3CH(CH2)NC(CH3)NCH(CH3)CH3*", "rev-vdW-DF2": [0.2, 0.42, 7.8, 8.6, 9.2], "r²SCAN+rVV10": [0.34, 0.56, 6.3, 7.4, 8.1], "optB88-vdW": [0.17, 0.42, 7.9, 8.7, 9.2], "RPBE": [0.34, 0.71, 4.8, 6.1, 7.1], "bonds_at_the_saddle": "Ni–N 3.12 Å", "log10_prefactor": 12.3}, {"step": "CH3CH(CH2)NC(CH3)NCH(CH3)CH3* → CH3CH(CH3)NC(CH3)N* + CH3CHCH2*", "rev-vdW-DF2": [-0.24, 0.75, 5.7, 7.1, 8.1], "r²SCAN+rVV10": [-0.3, 0.79, 5.4, 6.8, 7.8], "optB88-vdW": [-0.23, 0.71, 6.2, 7.5, 8.4], "RPBE": [-0.33, 0.94, 3.7, 5.4, 6.7], "bonds_at_the_saddle": "C–N 2.11 Å", "log10_prefactor": 13.7}, {"step": "CH3CH(CH3)NC(CH3)N* → CH3C(CH3)NC(CH3)N* + H*", "rev-vdW-DF2": [0.64, 1.01, 3.4, 5.0, 6.1], "r²SCAN+rVV10": [0.52, 0.98, 3.7, 5.2, 6.3], "optB88-vdW": [0.76, 1.11, 2.3, 4.1, 5.3], "RPBE": [0.81, 1.31, 0.2, 2.3, 3.8], "bonds_at_the_saddle": "C–H 1.79 Å", "log10_prefactor": 13.8}, {"step": "CH3C(CH3)NC(CH3)N* → CH3C(CH2)NC(CH3)N* + H*", "rev-vdW-DF2": [0.08, 0.69, 7.2, 8.2, 8.9], "r²SCAN+rVV10": [0.06, 0.74, 6.7, 7.8, 8.6], "optB88-vdW": [0.04, 0.7, 7.1, 8.1, 8.8], "RPBE": [0.03, 0.84, 5.6, 6.9, 7.8], "bonds_at_the_saddle": "C–H 1.69 Å", "log10_prefactor": 14.3}, {"step": "CH3C(CH2)NC(CH3)N* → CH3C(CH)NC(CH3)N* + H*", "rev-vdW-DF2": [-0.01, 0.68, 5.9, 6.9, 7.7], "r²SCAN+rVV10": [-0.24, 0.53, 7.5, 8.2, 8.8], "optB88-vdW": [0.13, 0.84, 4.2, 5.5, 6.4], "RPBE": [0.38, 1.07, 1.7, 3.5, 4.7], "bonds_at_the_saddle": "C–H 1.62 Å", "log10_prefactor": 12.9}, {"step": "CH3C(CH)NC(CH3)N* → CH3C(CH)N* + CH3CN*", "rev-vdW-DF2": [0.34, 1.36, -0.4, 2.0, 3.7], "r²SCAN+rVV10": [0.19, 1.37, -0.5, 2.0, 3.7], "optB88-vdW": [0.35, 1.34, -0.1, 2.2, 3.9], "RPBE": [0.39, 1.5, -1.8, 0.8, 2.7], "bonds_at_the_saddle": "N–C 2.05 Å", "log10_prefactor": 14.0}, {"step": "CH3C(CH)N* → CH3C(C)N* + H*", "rev-vdW-DF2": [0.48, 1.0, 3.7, 5.3, 6.5], "r²SCAN+rVV10": [0.42, 1.0, 3.6, 5.3, 6.5], "optB88-vdW": [0.52, 1.05, 3.2, 4.9, 6.1], "RPBE": [0.57, 1.1, 2.6, 4.4, 5.7], "bonds_at_the_saddle": "C–H 1.69 Å", "log10_prefactor": 14.1}, {"step": "CH3C(C)N* → CH3CC* + N*", "rev-vdW-DF2": [0.04, 1.23, 1.0, 3.3, 4.9], "r²SCAN+rVV10": [-0.06, 1.27, 0.6, 2.9, 4.6], "optB88-vdW": [0.0, 1.18, 1.7, 3.8, 5.3], "RPBE": [0.15, 1.2, 1.4, 3.6, 5.2], "bonds_at_the_saddle": "C–N 2.08 Å", "log10_prefactor": 14.1}, {"step": "CH3CHCH2* → CH3CHCH2(g)", "rev-vdW-DF2": [0.42, 0.42, 13.0, 13.1, 13.1], "r²SCAN+rVV10": [0.55, 0.55, 11.7, 12.5, 13.1], "optB88-vdW": [0.38, 0.38, 13.0, 13.1, 13.1], "RPBE": [-0.35, 0.0, 13.0, 13.1, 13.1], "log10_prefactor": 16.7}, {"step": "CH3CC* → CH2CC* + H*", "times": "1/3", "rev-vdW-DF2": [0.53, 1.32, -0.5, 1.7, 3.3], "r²SCAN+rVV10": [0.42, 1.31, -0.3, 1.9, 3.4], "optB88-vdW": [0.6, 1.39, -1.2, 1.1, 2.8], "RPBE": [0.67, 1.53, -2.7, -0.1, 1.8], "bonds_at_the_saddle": "C–H 1.55 Å", "log10_prefactor": 13.4}, {"step": "CH2CC* → CHCC* + H*", "times": "1/3", "rev-vdW-DF2": [0.43, 1.28, 0.9, 3.1, 4.6], "r²SCAN+rVV10": [0.28, 1.26, 1.1, 3.2, 4.7], "optB88-vdW": [0.49, 1.3, 0.6, 2.8, 4.4], "RPBE": [0.54, 1.37, -0.1, 2.2, 3.9], "bonds_at_the_saddle": "C–H 1.65 Å", "log10_prefactor": 14.3}, {"step": "iPr-amd* + H* → HiPr-amd*", "rev-vdW-DF2": [0.2, 0.8, 4.5, 6.0, 7.0], "r²SCAN+rVV10": [0.35, 0.91, 3.4, 5.1, 6.2], "optB88-vdW": [0.17, 0.84, 4.1, 5.7, 6.8], "RPBE": [-0.3, 0.78, 4.8, 6.2, 7.2], "bonds_at_the_saddle": "N–H 1.40 Å", "log10_prefactor": 13.1}, {"step": "HiPr-amd* → HiPr-amd(g)", "rev-vdW-DF2": [1.4, 1.4, 4.6, 7.1, 8.8], "r²SCAN+rVV10": [1.47, 1.47, 3.9, 6.4, 8.2], "optB88-vdW": [1.56, 1.56, 3.0, 5.7, 7.6], "RPBE": [0.05, 0.05, 13.0, 13.1, 13.1], "log10_prefactor": 19.4}, {"step": "CH3CC* + H* → CH3CCH*", "times": "2/3", "rev-vdW-DF2": [-0.39, 0.94, 3.6, 5.4, 6.7], "r²SCAN+rVV10": [-0.33, 0.98, 3.2, 5.1, 6.4], "optB88-vdW": [-0.42, 1.0, 3.0, 4.9, 6.2], "RPBE": [-0.5, 0.85, 4.6, 6.2, 7.3], "bonds_at_the_saddle": "C–H 1.58 Å", "log10_prefactor": 13.7}, {"step": "CH3CCH* → CH3CCH(g)", "times": "2/3", "rev-vdW-DF2": [2.01, 2.01, -3.4, 0.2, 2.7], "r²SCAN+rVV10": [2.29, 2.29, -6.5, -2.4, 0.5], "optB88-vdW": [1.94, 1.94, -2.7, 0.8, 3.2], "RPBE": [1.13, 1.13, 5.8, 7.8, 9.2], "log10_prefactor": 17.8}, {"step": "CH3CN* → CH3CN(g)", "rev-vdW-DF2": [1.11, 1.11, 5.4, 7.4, 8.7], "r²SCAN+rVV10": [1.38, 1.38, 2.6, 5.0, 6.7], "optB88-vdW": [1.07, 1.07, 5.9, 7.8, 9.1], "RPBE": [0.13, 0.13, 13.0, 13.1, 13.1], "log10_prefactor": 17.2}, {"step": "CHCC* → C2* + CH*", "times": "1/3", "rev-vdW-DF2": [0.08, 1.33, -0.9, 1.5, 3.2], "r²SCAN+rVV10": [0.04, 1.33, -1.0, 1.4, 3.1], "optB88-vdW": [0.02, 1.35, -1.1, 1.3, 3.0], "RPBE": [0.15, 1.34, -1.0, 1.4, 3.1], "bonds_at_the_saddle": "C–C 1.95 Å", "log10_prefactor": 13.1}, {"step": "CH* + N* → HCN*", "times": "1/3", "rev-vdW-DF2": [0.12, 1.43, -2.3, 0.4, 2.3], "r²SCAN+rVV10": [0.14, 1.59, -4.0, -1.0, 1.0], "optB88-vdW": [0.18, 1.44, -2.4, 0.3, 2.2], "RPBE": [0.03, 1.35, -1.4, 1.1, 2.8], "bonds_at_the_saddle": "C–N 1.97 Å", "log10_prefactor": 12.9}, {"step": "HCN* → HCN(g)", "times": "1/3", "rev-vdW-DF2": [1.23, 1.23, 4.2, 6.4, 7.9], "r²SCAN+rVV10": [1.52, 1.52, 1.1, 3.8, 5.7], "optB88-vdW": [1.16, 1.16, 4.9, 7.0, 8.4], "RPBE": [0.42, 0.42, 12.9, 13.1, 13.1], "log10_prefactor": 17.2}, {"step": "2 H* → H2*", "times": "2", "note": "Its top is the highest of several saddles.", "rev-vdW-DF2": [0.57, 0.78, 5.4, 6.9, 7.9], "r²SCAN+rVV10": [0.86, 0.87, 4.4, 6.1, 7.3], "optB88-vdW": [0.44, 0.78, 5.5, 7.0, 8.0], "RPBE": [0.36, 0.74, 5.8, 7.3, 8.3], "bonds_at_the_saddle": "H–H 1.26 Å", "log10_prefactor": 13.8}, {"step": "H2* → H2(g)", "times": "2", "rev-vdW-DF2": [0.04, 0.04, 11.8, 11.7, 11.6], "r²SCAN+rVV10": [0.04, 0.04, 11.8, 11.7, 11.6], "optB88-vdW": [0.05, 0.05, 11.6, 11.6, 11.5], "RPBE": [-0.01, 0.0, 12.3, 12.1, 11.9], "log10_prefactor": 12.0}, {"step": "Ni* → Ni(s)", "reaction_energy_eV": {"rev-vdW-DF2": -0.96, "r²SCAN+rVV10": -1.2, "optB88-vdW": -0.92, "RPBE": -0.87}}, {"step": "5/2 NiAl(s) → 1/2 Ni5Al3(s) + Al*", "times": "3/5", "reaction_energy_eV": {"rev-vdW-DF2": 1.19, "r²SCAN+rVV10": 1.42, "optB88-vdW": 1.12, "RPBE": 1.33}}, {"step": "2/3 Ni(s) + Al* → 1/3 Ni2Al3(s)", "times": "3/2", "reaction_energy_eV": {"rev-vdW-DF2": -1.22, "r²SCAN+rVV10": -1.33, "optB88-vdW": -1.2, "RPBE": -1.33}}, {"step": "5/9 Ni2Al3(s) → 2/9 Ni5Al3(s) + Al*", "times": "9/10", "reaction_energy_eV": {"rev-vdW-DF2": 0.91, "r²SCAN+rVV10": 1.05, "optB88-vdW": 0.9, "RPBE": 1.02}}]}, {"dose": "AlI3", "sum": "1/2 Ni5Al3(s) + AlI3(g) → 5/2 NiAl(s) + 3/2 I2(g)", "steps": [{"step": "AlI3(g) → AlI3*", "rev-vdW-DF2": [-2.06, 0.0, 4.6, 4.6, 4.5], "r²SCAN+rVV10": [-2.22, 0.0, 4.4, 4.6, 4.5], "optB88-vdW": [-2.06, 0.0, 4.6, 4.6, 4.5], "RPBE": [-0.83, 0.0, 4.6, 4.6, 4.5]}, {"step": "AlI3* → AlI2* + I*, with no saddle by assumption", "note": "Many starts of AlI3* fell apart as they relaxed on the learned potential PET-MAD, so the simulation lets it split and rejoin with no saddle, beside any path that has one. DFT didn't test that.", "reaction_energy_eV": {"rev-vdW-DF2": -0.26, "r²SCAN+rVV10": -0.41, "optB88-vdW": -0.18, "RPBE": -0.27}}, {"step": "AlI2* → AlI* + I*", "rev-vdW-DF2": [-0.11, 0.09, 11.2, 11.4, 11.5], "r²SCAN+rVV10": [-0.24, 0.07, 11.5, 11.6, 11.7], "optB88-vdW": [-0.03, 0.12, 10.9, 11.1, 11.3], "RPBE": [-0.08, 0.12, 11.0, 11.2, 11.3], "bonds_at_the_saddle": "Al–I 2.90 Å", "log10_prefactor": 12.2}, {"step": "AlI* → Al* + I*", "rev-vdW-DF2": [0.5, 0.65, 5.7, 6.9, 7.7], "r²SCAN+rVV10": [0.57, 0.8, 4.0, 5.5, 6.5], "optB88-vdW": [0.56, 0.68, 5.4, 6.6, 7.5], "RPBE": [0.87, 0.96, 2.3, 4.1, 5.3], "bonds_at_the_saddle": "Al–I 2.98 Å", "log10_prefactor": 12.6}, {"step": "1/2 Ni5Al3(s) + Al* → 5/2 NiAl(s)", "reaction_energy_eV": {"rev-vdW-DF2": -1.19, "r²SCAN+rVV10": -1.42, "optB88-vdW": -1.12, "RPBE": -1.33}}, {"step": "2 I* → I2(g)", "times": "3/2", "note": "No minimum was found for I2*, whose pieces stand for it.", "rev-vdW-DF2": [3.24, 3.24, -18.4, -12.6, -8.5], "r²SCAN+rVV10": [3.71, 3.71, -23.4, -16.7, -12.0], "optB88-vdW": [3.15, 3.15, -17.5, -11.8, -7.8], "RPBE": [2.29, 2.29, -8.3, -4.2, -1.3], "log10_prefactor": 15.9}]}, {"dose": "H2", "sum": "1/3 H2(g) + 1/3 C2* + 2/3 N* → 2/3 HCN(g)", "steps": [{"step": "H2(g) → H2*", "times": "1/3", "rev-vdW-DF2": [-0.04, 0.0, 5.8, 5.7, 5.7], "r²SCAN+rVV10": [-0.04, 0.0, 5.8, 5.7, 5.7], "optB88-vdW": [-0.05, 0.0, 5.8, 5.7, 5.7], "RPBE": [0.01, 0.01, 5.8, 5.7, 5.7]}, {"step": "H2* → 2 H*", "times": "1/3", "note": "Its top is the highest of several saddles.", "rev-vdW-DF2": [-0.57, 0.21, 8.8, 9.0, 9.2], "r²SCAN+rVV10": [-0.86, 0.01, 10.9, 10.8, 10.7], "optB88-vdW": [-0.44, 0.33, 7.5, 8.0, 8.3], "RPBE": [-0.36, 0.38, 6.9, 7.5, 7.9], "bonds_at_the_saddle": "H–H 1.26 Å", "log10_prefactor": 10.9}, {"step": "C2* + H* → CHC*", "times": "1/3", "rev-vdW-DF2": [-0.31, 0.98, 2.7, 4.6, 5.8], "r²SCAN+rVV10": [-0.23, 1.06, 1.9, 3.9, 5.2], "optB88-vdW": [-0.3, 1.0, 2.6, 4.4, 5.7], "RPBE": [-0.36, 0.97, 2.9, 4.7, 6.0], "bonds_at_the_saddle": "C–H 1.44 Å", "log10_prefactor": 13.2}, {"step": "CHC* → CH* + C*", "times": "1/3", "rev-vdW-DF2": [0.31, 1.48, -2.5, 0.2, 2.1], "r²SCAN+rVV10": [0.29, 1.55, -3.3, -0.5, 1.5], "optB88-vdW": [0.31, 1.44, -2.1, 0.5, 2.3], "RPBE": [0.33, 1.51, -2.8, -0.1, 1.8], "bonds_at_the_saddle": "C–C 2.28 Å", "log10_prefactor": 13.2}, {"step": "CH* → C* + H*", "times": "1/3", "rev-vdW-DF2": [0.27, 1.14, 2.3, 4.2, 5.6], "r²SCAN+rVV10": [0.14, 1.1, 2.8, 4.7, 6.0], "optB88-vdW": [0.32, 1.2, 1.7, 3.8, 5.2], "RPBE": [0.41, 1.28, 0.9, 3.1, 4.6], "bonds_at_the_saddle": "C–H 1.72 Å", "log10_prefactor": 14.3}, {"step": "H* + N* → NH*", "times": "2/3", "rev-vdW-DF2": [-0.43, 1.31, -0.5, 1.9, 3.6], "r²SCAN+rVV10": [-0.34, 1.45, -1.9, 0.7, 2.6], "optB88-vdW": [-0.49, 1.34, -0.8, 1.7, 3.4], "RPBE": [-0.57, 1.26, 0.0, 2.4, 4.0], "bonds_at_the_saddle": "N–H 1.53 Å", "log10_prefactor": 13.5}, {"step": "NH* + C* → CNH*", "times": "2/3", "rev-vdW-DF2": [0.33, 1.34, -1.1, 1.4, 3.2], "r²SCAN+rVV10": [0.4, 1.42, -2.0, 0.7, 2.5], "optB88-vdW": [0.42, 1.41, -1.8, 0.8, 2.6], "RPBE": [0.29, 1.36, -1.3, 1.2, 3.0], "bonds_at_the_saddle": "C–N 1.88 Å", "log10_prefactor": 13.2}, {"step": "CNH* → CN* + H*", "times": "2/3", "rev-vdW-DF2": [-0.06, 0.93, 4.9, 6.4, 7.5], "r²SCAN+rVV10": [-0.19, 0.95, 4.7, 6.3, 7.4], "optB88-vdW": [-0.07, 0.96, 4.7, 6.2, 7.3], "RPBE": [-0.08, 0.91, 5.1, 6.6, 7.6], "bonds_at_the_saddle": "N–H 1.49 Å", "log10_prefactor": 14.6}, {"step": "CN* + H* → HCN*", "times": "2/3", "rev-vdW-DF2": [0.02, 1.04, 1.9, 3.8, 5.2], "r²SCAN+rVV10": [0.13, 1.22, -0.1, 2.2, 3.8], "optB88-vdW": [0.0, 1.04, 1.8, 3.7, 5.1], "RPBE": [-0.01, 1.07, 1.5, 3.5, 4.9], "bonds_at_the_saddle": "C–H 1.45 Å", "log10_prefactor": 12.9}, {"step": "HCN* → HCN(g)", "times": "2/3", "values": "as above"}]}]}, "competing_reactions": {"fastest_steps_of_each_reactant_and_ligand": {"Ni(iPr-amd)2*": [{"step": "Ni(iPr-amd)2* → Ni(iPr-amd)* + iPr-amd*", "values": "as above"}, {"step": "Ni(iPr-amd)2* + H* → Ni(iPr-amd)* + HiPr-amd*", "note": "Its top is the highest of several saddles.", "rev-vdW-DF2": [-1.22, 0.49, 7.6, 8.6, 9.2], "r²SCAN+rVV10": [-0.97, 0.64, 6.1, 7.3, 8.1], "optB88-vdW": [-1.18, 0.55, 7.0, 8.1, 8.8], "RPBE": [-2.15, 0.6, 6.5, 7.6, 8.4], "bonds_at_the_saddle": "Ni–N 1.99 Å, N–H 1.46 Å", "log10_prefactor": 12.9}, {"step": "Ni(iPr-amd)2* → Ni(CH3CH(CH2)NC(CH3)NCH(CH3)CH3)(iPr-amd)* + H*", "rev-vdW-DF2": [-0.84, 0.97, 3.9, 5.5, 6.6], "r²SCAN+rVV10": [-0.94, 0.77, 6.1, 7.2, 8.1], "optB88-vdW": [-0.71, 1.09, 2.6, 4.4, 5.7], "RPBE": [-0.17, 1.24, 1.0, 3.1, 4.5], "bonds_at_the_saddle": "C–H 1.60 Å", "log10_prefactor": 14.0}, {"step": "Ni(iPr-amd)2* → Ni(iPr-amd)2(g)", "rev-vdW-DF2": [2.07, 2.07, -0.2, 3.6, 6.2], "r²SCAN+rVV10": [2.23, 2.23, -1.9, 2.2, 5.0], "optB88-vdW": [2.36, 2.36, -3.3, 1.0, 4.0], "RPBE": [-1.0, 0.0, 13.0, 13.1, 13.1], "log10_prefactor": 21.8}], "AlI3*": [{"step": "AlI3* → AlI2* + I*", "rev-vdW-DF2": [-0.26, 0.0, 13.0, 13.1, 13.1], "r²SCAN+rVV10": [-0.41, 0.0, 13.0, 13.1, 13.1], "optB88-vdW": [-0.18, 0.0, 12.9, 12.8, 12.7], "RPBE": [-0.27, 0.0, 13.0, 13.1, 13.0], "bonds_at_the_saddle": "Al–I 4.35 Å", "log10_prefactor": 13.1}, {"step": "AlI3* → AlI3(g)", "rev-vdW-DF2": [2.06, 2.06, -4.2, -0.6, 1.9], "r²SCAN+rVV10": [2.22, 2.22, -5.9, -2.0, 0.7], "optB88-vdW": [2.06, 2.06, -4.2, -0.6, 1.9], "RPBE": [0.83, 0.83, 8.9, 10.2, 11.1], "log10_prefactor": 17.5}], "H2*": [{"step": "H2* → H2(g)", "values": "as above"}, {"step": "H2* → 2 H*", "values": "as above"}], "iPr-amd*": [{"step": "iPr-amd* → CH3CH(CH2)NC(CH3)NCH(CH3)CH3* + H*", "rev-vdW-DF2": [0.41, 1.2, 1.0, 3.0, 4.4], "r²SCAN+rVV10": [0.22, 1.14, 1.6, 3.5, 4.8], "optB88-vdW": [0.5, 1.31, -0.2, 2.0, 3.6], "RPBE": [0.64, 1.38, -1.1, 1.3, 3.0], "bonds_at_the_saddle": "C–H 1.56 Å", "log10_prefactor": 13.5}, {"step": "iPr-amd* → CH3CH(CH3)NC(CH3)NC(CH3)CH3* + H*", "rev-vdW-DF2": [0.5, 1.2, 1.0, 2.9, 4.3], "r²SCAN+rVV10": [0.32, 1.16, 1.5, 3.3, 4.6], "optB88-vdW": [0.64, 1.33, -0.3, 1.9, 3.4], "RPBE": [0.83, 1.72, -4.5, -1.6, 0.4], "bonds_at_the_saddle": "C–H 1.65 Å", "log10_prefactor": 13.5}]}, "the_precursor_alone": {"about": "One dose and purge of the precursor on the clean face at 400 °C, in rev-vdW-DF2's simulation.", "gases_given_off_less_taken_up_per_nm2": {"H2(g)": 14, "CH3CN(g)": 4.7, "CH3CHCH2(g)": 4.7, "Ni(iPr-amd)2(g)": -3.7, "CH3CCH(g)": 2.0, "HCN(g)": 1.9, "HiPr-amd(g)": 1.8}, "left_on_each_nm2": {"C2*": 3.0, "N*": 2.9, "Al(iPr-amd)*": 0.051}, "one_of_its_routes": "3/2 NiAl(s) + Ni(iPr-amd)2(g) → 1/2 Ni5Al3(s) + HiPr-amd(g) + CH3CHCH2(g) + CH3CCH(g) + CH3CN(g) + 3/2 H2(g) + N*", "steps": [{"step": "Ni(iPr-amd)2(g) → Ni(iPr-amd)2*", "values": "as above"}, {"step": "Ni(iPr-amd)2* → Ni(iPr-amd)* + iPr-amd*", "values": "as above"}, {"step": "Ni(iPr-amd)* → Ni(CH3CH(CH2)NC(CH3)NCH(CH3)CH3)* + H*", "values": "as above"}, {"step": "Ni(CH3CH(CH2)NC(CH3)NCH(CH3)CH3)* → Ni* + CH3CH(CH2)NC(CH3)NCH(CH3)CH3*", "values": "as above"}, {"step": "CH3CH(CH2)NC(CH3)NCH(CH3)CH3* → CH3CH(CH3)NC(CH3)N* + CH3CHCH2*", "values": "as above"}, {"step": "CH3CH(CH3)NC(CH3)N* → CH3C(CH3)NC(CH3)N* + H*", "values": "as above"}, {"step": "CH3C(CH3)NC(CH3)N* → CH3C(CH2)NC(CH3)N* + H*", "values": "as above"}, {"step": "CH3C(CH2)NC(CH3)N* → CH3C(CH)NC(CH3)N* + H*", "values": "as above"}, {"step": "CH3C(CH)NC(CH3)N* → CH3C(CH)N* + CH3CN*", "values": "as above"}, {"step": "CH3C(CH)N* → CH3C(C)N* + H*", "values": "as above"}, {"step": "iPr-amd* + H* → HiPr-amd*", "values": "as above"}, {"step": "HiPr-amd* → HiPr-amd(g)", "values": "as above"}, {"step": "CH3C(C)N* → CH3CC* + N*", "values": "as above"}, {"step": "CH3CHCH2* → CH3CHCH2(g)", "values": "as above"}, {"step": "CH3CC* + H* → CH3CCH*", "values": "as above"}, {"step": "CH3CCH* → CH3CCH(g)", "values": "as above"}, {"step": "CH3CN* → CH3CN(g)", "values": "as above"}, {"step": "2 H* → H2*", "times": "3/2", "values": "as above"}, {"step": "H2* → H2(g)", "times": "3/2", "values": "as above"}, {"step": "Ni* → Ni(s)", "values": "as above"}, {"step": "5/2 NiAl(s) → 1/2 Ni5Al3(s) + Al*", "times": "3/5", "values": "as above"}, {"step": "2/3 Ni(s) + Al* → 1/3 Ni2Al3(s)", "times": "3/2", "values": "as above"}, {"step": "5/9 Ni2Al3(s) → 2/9 Ni5Al3(s) + Al*", "times": "9/10", "values": "as above"}]}, "by_thermodynamics": {"about": "Each reactant's most favourable overall reaction by itself or with the film, whatever its rate, among the calculated solids and this network's gases, by rev-vdW-DF2's free energy at 300 °C.", "Ni(iPr-amd)2": {"reaction": "23/2 NiAl(s) + Ni(iPr-amd)2(g) → 5/2 Ni5Al3(s) + 4 AlN(s) + 15/2 C(s) + 17/2 CH4(g)", "electronic energy, and free energy at 200, 300 and 400 °C with each gas at 1 bar, in eV": {"rev-vdW-DF2": [-12.91, -17.78, -18.63, -19.46], "r²SCAN+rVV10": [-13.22, -18.09, -18.94, -19.77], "optB88-vdW": [-13.97, -18.84, -19.69, -20.52], "RPBE": [-11.65, -16.52, -17.37, -18.2]}, "agreement": "The functionals agree on the sign at 300 °C, where they differ by up to 2.32 eV, or 12% of its mean size."}, "AlI3": "none", "H2": "none"}, "decomposition_in_the_gas": {"method": "Single points in Gaussian bases in our DFT code, on PBE0-D3(BJ) structures, for the single steps that a search with the learned potential OrbMol-v2 found likeliest. Saddles have transition-state theory's rates, and bonds that break without one a ceiling, from rejoining at every collision. The rates are for 10 Pa of the vapour in 100 Pa of N2, and are forward ones alone, so less is lost where the products rejoin. Surfaces, chains and routes of several steps aren't counted, and can be far faster. Against 5 measured rates of silanes' and aluminium alkyls' eliminations at high pressure, the rates were off by a mean factor of 18.1 in ωB97M-V, 19.8 in PBE0-D3(BJ) and 86.0 in r²SCAN-D4. As free-energy barriers, in ωB97M-V, 8 differences between them of over 0.2 eV (0.68 on average) were 29% off, and 100% had the right sign. So ωB97M-V missed our pass mark (tenfold, with differences under 50% off and 85% right in sign). No transition metal's rate was checked, nor the slowing at low pressure. These rates aren't in the simulation.", "Ni(iPr-amd)2": {"no_result": "It isn't given here."}, "AlI3": {"fastest_at_400_°C": "AlI3 → AlI2 + I", "log10 of a ceiling on the calculated channels' forward rate per second at 200, 300 and 400 °C": {"ωB97M-V": [-21.0, -15.3, -11.3], "PBE0-D3(BJ)": [-20.9, -15.2, -11.2], "r²SCAN-D4": [-20.4, -14.8, -10.9], "ωB97M(2)": [-22.0, -16.1, -12.0], "CCSD(T)": [-21.9, -16.1, -12.0]}, "notes_on_the_results": {"doubts": ["The splitting of Al2I6 isn't counted as decomposition. In ωB97M-V, 14.1% of the formula units in 10 Pa are single AlI3 at 100 °C, and 100% at 400 °C. The total lacks their reactions with each other, and the oligomers' own channels."]}}, "H2": {"fastest_at_400_°C": "H2 → 2 H", "log10 of a ceiling on the calculated channels' forward rate per second at 200, 300 and 400 °C": {"ωB97M-V": [-39.8, -31.6, -25.8], "PBE0-D3(BJ)": [-38.0, -30.1, -24.5], "r²SCAN-D4": [-39.4, -31.3, -25.6], "ωB97M(2)": [-39.8, -31.6, -25.8], "CCSD(T)": [-40.2, -31.9, -26.1]}}}}, "simulated_growth": {"about": "Simulated every 25 °C. Growth is the metal's atoms a nm² in the last cycle, and counts from 0.15. It's unlimited, as in chemical vapour deposition, if it's over 30 or if a dose of the precursor by itself still deposits over a quarter as much after 200 to 1,900 s of it, on the shared steps, which lack any traps or routes that this cycle's add. That deposit may then still be changing, by tenfold or more. What one reactant deposits otherwise is named at about that share, and etching is a net loss of the metal. Such rates assume an endless supply of gas. Self-limited growth needn't be saturated, since the cycle may clear the residues that stop a reactant by itself. A window is where growth is self-limited, the metal's share of the deposit is within 9 at.% of the film's, the precursor doesn't go on depositing with its residues, and no foreign solid is named. One is named only if it's favoured at the end of every dose (in unlimited growth, of the precursor's), among the elements and the incomplete set of compounds, nearly all binary, that were calculated. The face also has to hold over one atom a nm² of each of its foreign elements, even if only in whole ligands, so a solid may be favoured within a window too. Of several, the one that gains most for each of its atoms is named, though another may be more stable. All four functionals put every checked deposition from a halide, a carbonyl or RuO4 too far uphill, by about half of its enthalpy's mean size, so a lack of growth, or etching, may be false even where they agree.", "doubt": "As the precursor lands, a ligand already lets go of much of its hold on the metal, so its binding includes that, and its first barriers aren't those of the whole molecule. Whether a search finds such a form is partly chance, and can make similar precursors' binding differ by over 2 eV. The precursor's carbon has no sink in the model's main runs, so any that stays shuts the face, and limits the growth by assumption. A lack of deposition by the precursor alone, or a window's upper end, is therefore no sign that it's stable. In the other limit, if its carbon can also become graphite with no barrier, which may be too easy, the precursor alone first goes on depositing at 450 °C in rev-vdW-DF2. Only bare C atoms and chains become graphite, so any other fragments can jam the face, and delay that by over 100 K. In rev-vdW-DF2 at 400 °C a dose converts or removes nearly all of the main solid in the one layer within reach, so with a deeper reach it might go on. Whether rev-vdW-DF2 has a window rests on which adsorbates are assumed to crowd each other.", "rev-vdW-DF2": {"outcomes": {"50 to 200 °C": "no growth of NiAl, with solid AlN favoured", "225 to 325 °C": "self-limited growth, off the film's composition, with solid AlN favoured", "350 °C": "self-limited growth, off the film's composition", "375 °C": "self-limited growth", "400 to 425 °C": "self-limited growth; a dose converts or removes nearly all of the main solid within reach, so the amounts may depend on that assumed depth", "450 to 600 °C": "self-limited growth", "625 °C": "self-limited growth; a dose converts or removes nearly all of the main solid within reach, so the amounts may depend on that assumed depth", "650 °C": "self-limited growth"}, "°C": [100, 150, 200, 250, 300, 350, 400], "Ni in a cycle": [0, 0.089, 0.068, 0.5, 3.0, 3.6, 3.8], "Al in a cycle": [0, 0.0053, 0.03, 0.29, 1.8, 2.2, 3.5], "Ni from the precursor alone, with no sink for its carbon": [0, 0.014, 0, 0, 0, 0, 0], "Ni from the precursor alone, if its residues can form solids, and its carbon graphite, with no barrier": [0, 0.014, 0.0052, 0.025, 0.015, 0, 0.019], "still_changing_in_the_last_cycle": "175 °C", "earlier_cycles_that_did_grow_where_the_last_doesn't,_if_ten_or_more": {"200 °C": 16}, "C left in broken ligands by its first dose": [16, 15, 11, 11, 7.4, 6.0, 6.1], "at_200_°C_where_the_cycles_give_no_growth": {"left_on_each_nm2": {"NH*": 8.0, "I*": 6.3, "CH3CC*": 0.1, "CHCC*": 0.089}, "most_limiting_step": "NH2* + H* → NH3*, in the dose and purge of H2. Its barrier on the bare face is 1.02 eV. Made ten times faster both ways, it raises the growth a few cycles later from 0.068 to 0.33, the most of 40 tried that pile up no residue. Over the last 20 of 200 more cycles the mean growth is 0.31 with that haste, and 0.068 without."}}, "r²SCAN+rVV10": {"outcomes": {"50 to 200 °C": "no growth of NiAl, with solid AlN favoured", "225 to 350 °C": "self-limited growth, off the film's composition, with solid AlN favoured", "375 to 400 °C": "self-limited growth, off the film's composition", "425 to 650 °C": "self-limited growth"}, "°C": [100, 150, 200, 250, 300, 350, 400], "Ni in a cycle": [0, 0.14, 0.058, 0.47, 1.6, 2.3, 2.3], "Al in a cycle": [0, 0, 0, 0.026, 0.29, 0.9, 1.4], "Ni from the precursor alone, with no sink for its carbon": [0, 0, 0, 0, 0, 0, 0], "Ni from the precursor alone, if its residues can form solids, and its carbon graphite, with no barrier": [0, 0, 0, 0, 0.0092, 0, 0], "still_changing_in_the_last_cycle": "175 °C", "earlier_cycles_that_did_grow_where_the_last_doesn't,_if_ten_or_more": {"150 °C": 58, "200 °C": 13}, "C left in broken ligands by its first dose": [16, 16, 12, 11, 10, 10, 9.9], "at_200_°C_where_the_cycles_give_no_growth": {"left_on_each_nm2": {"NH*": 8.1, "I*": 6.4, "CHCC*": 0.069}, "most_limiting_step": "NH2* + H* → NH3*, in the dose and purge of H2. Its barrier on the bare face is 1.12 eV. Made ten times faster both ways, it raises the growth a few cycles later from 0.057 to 0.41, the most of 25 tried that pile up no residue. Over the last 20 of 200 more cycles the mean growth is 0.45 with that haste, and 0.059 without."}}, "optB88-vdW": {"outcomes": {"50 to 275 °C": "no growth of NiAl, with solid AlN favoured", "300 to 525 °C": "self-limited growth, off the film's composition, with solid AlN favoured", "550 to 600 °C": "self-limited growth, off the film's composition", "625 to 650 °C": "self-limited growth, off the film's composition; a dose converts or removes nearly all of the main solid within reach, so the amounts may depend on that assumed depth"}, "°C": [100, 150, 200, 250, 300, 350, 400], "Ni in a cycle": [0.015, 0.098, 0.0055, 0.035, 0.28, 0.9, 1.9], "Al in a cycle": [0, 0.0055, 0.017, 0.033, 0.16, 0.51, 1.2], "Ni from the precursor alone, with no sink for its carbon": [0, 0.026, 0.023, 0, 0, 0, 0], "Ni from the precursor alone, if its residues can form solids, and its carbon graphite, with no barrier": [0, 0.026, 0.023, 0.015, 0.02, 0, 0.012], "still_changing_in_the_last_cycle": "125 to 175 and 225 °C", "earlier_cycles_that_did_grow_where_the_last_doesn't,_if_ten_or_more": {"150 °C": 12, "200 °C": 11}, "C left in broken ligands by its first dose": [13, 15, 10, 7.7, 2.6, 2.0, 2.3], "at_275_°C_where_the_cycles_give_no_growth": {"left_on_each_nm2": {"NH*": 8.2, "I*": 4.3, "N*": 0.19}, "most_limiting_step": "NH2* + H* → NH3*, in the dose and purge of H2. Its barrier on the bare face is 1.03 eV. Made ten times faster both ways, it raises the growth a few cycles later from 0.14 to 0.9, the most of 41 tried that pile up no residue. Over the last 20 of 200 more cycles the mean growth is 0.9 with that haste, and 0.14 without."}}, "RPBE": {"outcomes": {"50 to 450 °C": "no growth of NiAl", "475 to 525 °C": "etching", "550 to 650 °C": "etching; a dose converts or removes nearly all of the main solid within reach, so the amounts may depend on that assumed depth"}, "°C": [100, 150, 200, 250, 300, 350, 400], "Ni in a cycle": [0, 0, 0, 0, 0, 0, 0], "Al in a cycle": [0, 0, 0, 0, 0, 0, 0], "Ni from the precursor alone, with no sink for its carbon": [0, 0, 0, 0, 0, 0, 0], "Ni from the precursor alone, if its residues can form solids, and its carbon graphite, with no barrier": [0, 0, 0, 0, 0, 0, 0], "C left in broken ligands by its first dose": [0, 0, 0, 0, 0, 0, 0], "at_400_°C_where_the_cycles_give_no_growth": {"left_on_each_nm2": {"Ni*": 0.072}}}, "rev-vdW-DF2, if every adsorbate crowds every other": {"50 to 350 °C": "no growth of NiAl, with solid AlN favoured", "375 to 425 °C": "self-limited growth, with solid AlN favoured; a dose converts or removes nearly all of the main solid within reach, so the amounts may depend on that assumed depth", "450 °C": "self-limited growth; a dose converts or removes nearly all of the main solid within reach, so the amounts may depend on that assumed depth", "475 to 500 °C": "unlimited growth, with solid AlN favoured; a dose converts or removes nearly all of the main solid within reach, so the amounts may depend on that assumed depth", "525 °C": "self-limited growth; a dose converts or removes nearly all of the main solid within reach, so the amounts may depend on that assumed depth; the precursor by itself deposits more if its residues can form Ni3C (which is unstable to its elements at 300 °C, and so stands for an impure film)", "550 to 600 °C": "self-limited growth; a dose converts or removes nearly all of the main solid within reach, so the amounts may depend on that assumed depth", "625 to 650 °C": "self-limited growth"}, "rev-vdW-DF2, if a metal atom can join or leave the film with one halogen, as at a kink": {"50 to 200 °C": "no growth of NiAl, with solid AlN favoured", "225 to 325 °C": "self-limited growth, off the film's composition, with solid AlN favoured", "350 °C": "self-limited growth, off the film's composition", "375 °C": "self-limited growth", "400 to 425 °C": "self-limited growth; a dose converts or removes nearly all of the main solid within reach, so the amounts may depend on that assumed depth", "450 to 600 °C": "self-limited growth", "625 °C": "self-limited growth; a dose converts or removes nearly all of the main solid within reach, so the amounts may depend on that assumed depth", "650 °C": "self-limited growth"}}, "one_simulated_cycle": {"about": "Cycle 11 of rev-vdW-DF2's simulation at 400 °C, on each nm². Only the largest amounts are given.", "doses": [{"dose": "Ni(iPr-amd)2", "gases_given_off_less_taken_up": {"H2(g)": 13, "CH3CN(g)": 4.6, "CH3CHCH2(g)": 4.6, "Ni(iPr-amd)2(g)": -3.8, "HCN(g)": 1.9, "CH3CCH(g)": 1.8, "HiPr-amd(g)": 1.6}, "left_after_its_purge": {"C2*": 3.0, "N*": 3.0, "I*": 0.52, "Ni*": 0.069, "NH*": 0.052}, "change_in_solids": {"NiAl(s)": -6.4, "Ni5Al3(s)": 1.9, "Ni3Al(s)": 0.29}}, {"dose": "AlI3", "gases_given_off_less_taken_up": {"I2(g)": 4.3, "AlI3(g)": -4.3, "I(g)": 0.21, "AlI(g)": 0.16, "HI(g)": 0.032, "Al(iPr-amd)I2(g)": 0.0094, "H2(g)": 0.0068}, "left_after_its_purge": {"I*": 4.3, "N*": 3.0, "C2*": 3.0}, "change_in_solids": {"NiAl(s)": 9.5, "Ni5Al3(s)": -1.7, "Ni3Al(s)": -0.29}}, {"dose": "H2", "gases_given_off_less_taken_up": {"H2(g)": -5.6, "HI(g)": 2.6, "HCN(g)": 1.9, "C2H2(g)": 1.8, "NH3(g)": 0.75, "CH3CCH(g)": 0.16, "CH2NH(g)": 0.06}, "left_after_its_purge": {"I*": 1.7, "N*": 0.38}, "change_in_solids": {}}]}, "simulated_window_up_to_400_°C": {"rev-vdW-DF2": "375 to 400 °C", "r²SCAN+rVV10": "none", "optB88-vdW": "none", "RPBE": "none", "agreement": "The functionals disagree on whether there is one.", "rev-vdW-DF2, if every adsorbate crowds every other": "none", "rev-vdW-DF2, if a metal atom can join or leave the film with one halogen, as at a kink": "375 to 400 °C", "what the precursor's own deposition leaves of each window if its carbon can also become graphite with no barrier": {"rev-vdW-DF2": "375 to 400 °C"}, "caveat": "Within rev-vdW-DF2's window, a long dose of the precursor by itself favours solid AlN. It might go on decomposing on that solid, which the model can't show, so a real window may end far lower.", "solids_within_a_cycle": "At 400 °C rev-vdW-DF2 favours solid C after Ni(iPr-amd)2, by 0.87 eV an atom; and AlN after AlI3, by 0.94 eV an atom. The model keeps such atoms on top, for another dose to remove, so a real film may be less pure, or that solid.", "self-limited growth, without the window's other conditions": {"rev-vdW-DF2": "225 to 400 °C", "r²SCAN+rVV10": "225 to 400 °C", "optB88-vdW": "300 to 400 °C", "RPBE": "none"}}}